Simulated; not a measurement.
{"formula": "CoPO4", "space_group": "C222_1", "property": "refractive index and optical absorption", "method": {"name": "r²SCAN+U by independent particles, moved to HSE06's gap, without excitons, local fields, phonons or spin–orbit coupling", "program": "dft", "known_error": "We have no test on magnets, and in our tests on 54 other crystals with direct gaps over 1.2 eV, it missed the refractive index measured below the gap by 3% on average."}, "notes": ["In a magnet one shift for all transitions is crude, and those within an ion's own shell, which colour many such crystals, are missing.", "The onsets share the error of HSE06's gap. In our tests on 44 magnetic insulators of 3d metals, HSE06 missed the measured gap, mostly an edge of absorption, by 0.7 eV on average, and was usually too wide.", "Coordinates of k are in the reciprocal axes of the conventional cell.", "The remaining notes are on the crystal's structure and ground state.", "In our tests on oxides, the gap in r²SCAN with a U missed measured ones by 0.5 eV on average, and was about as often too wide as too narrow.", "r²SCAN+U can choose the wrong magnetic order, or give one to a crystal that really has none."], "caution": "The crystal's structure or ground state is in some doubt; see the notes after the results.", "structure": {"cell": {"a": 7.188, "b": 7.348, "c": 6.531}, "sites": [["Co", "4a", 0.1803, 0, 0], ["P", "4b", 0, 0.3132, 0.25], ["O", "8c", 0.0268, 0.1952, 0.0575], ["O", "8c", 0.1717, 0.4343, 0.2813]], "relaxed_in": "r²SCAN+U (U = 2.3 eV on Co)", "starting_structure": "a calculated one from the Open Quantum Materials Database"}, "values": {"refractive_index_at_long_wavelengths": 1.8, "electronic_permittivity": 3.24, "refractive_index_at_589_nm": 1.92, "refractive_index_at_589_nm_by_polarisation": {"along a": 1.91, "along b": 1.91, "along c": 1.93}, "birefringence_at_long_wavelengths": 0.005, "birefringence_at_589_nm": 0.019, "abbe_number": 6.6, "onset_of_direct_absorption_at_1_per_μm_eV": 2.98, "onset_above_band_gap_eV": 0.01, "onset_of_direct_absorption_at_10_per_μm_eV": 3.08, "direct_absorption_at_589_nm_per_μm": 0, "efficiency_of_an_ideal_solar_cell_0.5_μm_thick_by_direct_absorption_percent": 4.9}, "ground_state": {"method": "r²SCAN+U", "program": "dft", "energy_above_hull_meV_per_atom": 67, "magnetic_order": "antiferromagnetic"}, "notes_on_the_results": {"notes": ["Every transition is moved up by 1.44 eV, which makes the least direct gap 2.98 eV, as in HSE06. That is also its band gap, to within 0.02 eV.", "The transition across r²SCAN+U's least direct gap, at a point near k = (0, 0.83, 0.38), is weak: its Kane energy 2|p|²/m is 0.09 eV, as a mean over polarisations (0.03 along a, 0.00 along b and 0.26 along c). No transition at that point up to 3.0 eV higher has a mean Kane energy of 1 eV.", "The polarisations' onsets lie close together: their spread, from where one reaches 1 per μm to where all do, is 0.05 eV.", "Up to 10 eV, the mean ε₂, smoothed by 0.1 eV, has peaks of 3.8 at 3.4 eV, 2.6 at 5.2 eV and 1.0 at 9.5 eV.", "Sunlight (AM1.5G) offers 2.0 mA/cm² above the band gap of 2.97 eV, of which a film 500 nm thick on a mirror, with no reflection at its front, absorbs 2.0. With only the radiative loss of a perfect absorber with that gap, a film's efficiency would be 4.9%.", "The remaining notes are on the crystal's structure and ground state.", "Another structure of this formula, one from the Materials Project in space group Cmcm, lies 52 meV per atom below the crystal.", "Another structure of this formula, one from the Materials Project in space group Pnma, lies 45 meV per atom below the crystal."]}, "run_times": {"this_property": ["HSE06 single point with band energies (12 atoms, 48 k-points, bands at 4 k-points, spin-polarised): 45 s on 16 vCPUs (Intel Xeon).", "r²SCAN+U single point with independent-particle optics (12 atoms, 216 k-points, 94 bands, k·p interpolation between the k-points, spin-polarised): 57 s on 16 vCPUs (AMD EPYC).", "r²SCAN+U single point with independent-particle optics (12 atoms, 216 k-points, 1 k-point for the optics, 28 empty bands, spin-polarised): 80 s on 16 vCPUs (Intel Xeon).", "Together these used 49 vCPU-minutes."]}}